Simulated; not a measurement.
{"subject": "InGaZnO₄ with Te on 11.1% of the Ga sites (1.4×10²¹ cm⁻³)", "series": ["Dopants on 11.1% of the Ga sites of InGaZnO₄ (1.4×10²¹ cm⁻³)", "Te on Ga in InGaZnO₄"], "host": {"name": "InGaZnO₄", "space_group": "R3m", "conventional_vectors_ang": {"a": [-1.655, 2.867, 0.0], "b": [3.311, 0.0, 0.0], "c": [0.0, 0.0, -25.765]}, "about": "Its lattice was relaxed beforehand in our DFT code, with r²SCAN. It's a crystal with its Ga and Zn in separate layers. Real IGZO has those mixed, and in transistors is mostly amorphous.", "conduction_edge_at": "Γ", "valence_edge_at": "0.33 of the way from Γ to Z"}, "cell": {"about": "One neutral dopant in a periodic cell with the undoped lattice, so the dopants form an ordered array, all of them substitutional, with no pairs, clusters or compensating defects. It doesn't show whether so much can be dissolved, or how much of it would be active in a real sample. In particular, one neutral dopant can't form a negative DX centre by taking another's electron.", "formula": "Zn9In9Ga8O36Te", "nearest_dopants_apart_ang": 9.9, "vectors_ang": [[-4.966, 8.601, 0.0], [9.932, 0.0, 0.0], [4.966, -0.956, -8.588]]}, "structure": {"method": "r²SCAN in VASP 6.6.1 (our patched build), on a k-mesh of 3×3×3, through Γ, with our own optimiser. PBEsol first relaxed 6 starts with no symmetry in a cell of 63 atoms: the dopant on its site, with its neighbours moved out or in, with a bond broken in either of two ways, and shaken. r²SCAN then relaxed the lowest few there, each with the symmetry that it nearly had, and the best once more with no symmetry and a bond stretched. That search was repeated in a cell of 28 atoms, where free electrons cost more, and its best form, if new, was tried too. A form with less symmetry is taken only if it's lower by about 0.03 eV. In r²SCAN, a dopant whose valence differs from the replaced atom's began with a moment, and unless one is given lost it, or was lower without it. A hybrid's own relaxation, which wasn't run, might trap a carrier that this leaves free.", "known_error": "The search can miss a lower form for a dopant with two or more spare electrons. ", "site": "Ga site, beside 5 O", "point_group": "m", "dopant's_move_ang": 0.41, "bonds_ang": ["O 2.078", "O 2.078", "O 2.118", "O 2.118", "O 2.449"], "moment_bohr_magnetons": 1.0, "the_replaced_atom's_bonds_ang": ["O 1.911", "O 1.911", "O 1.911", "O 1.954", "O 1.971"], "atoms_near_the_dopant_ang": ["Te 0.000 0.000 0.000", "O -1.976 0.642 0.013", "O 1.976 0.642 0.013", "O 0.000 -0.314 -2.095", "O 0.000 -0.361 2.087", "O 0.000 -2.448 -0.048", "Ga -1.672 2.518 0.050", "Ga 1.672 2.518 0.050", "Zn -1.767 0.596 -2.535", "Zn 1.767 0.596 -2.535", "Zn 0.000 -2.335 -2.432", "O 0.000 3.446 0.040", "Ga 3.415 -0.477 0.061", "Ga -3.415 -0.477 0.061", "O -1.653 2.477 -1.926", "O 1.653 2.477 -1.926", "O -1.641 2.454 2.002", "O 1.641 2.454 2.002", "In -1.680 0.558 3.126", "In 1.680 0.558 3.126", "Ga 1.651 -3.282 0.043", "Ga -1.651 -3.282 0.043", "In 0.000 -2.334 3.077", "O 3.337 -0.454 -1.957", "O -3.337 -0.454 -1.957", "O 3.332 -0.440 2.035", "O -3.332 -0.440 2.035", "O 3.322 -2.349 0.033", "O -3.322 -2.349 0.033", "O 1.684 -3.281 -1.945", "O -1.684 -3.281 -1.945", "O 1.662 -3.258 2.006", "O -1.662 -3.258 2.006"], "other_forms": [{"energy_over_it_eV": 0.28, "site": "Ga site, beside 5 O", "point_group": "1", "keeps_the_site's_symmetry": false, "dopant's_move_ang": 0.37, "bonds_ang": ["O 2.009", "O 2.063", "O 2.070", "O 2.071", "O 2.073"]}, {"energy_over_it_eV": 0.33, "site": "Ga site, beside 5 O", "point_group": "1", "keeps_the_site's_symmetry": false, "dopant's_move_ang": 0.46, "bonds_ang": ["O 2.031", "O 2.034", "O 2.042", "O 2.050", "O 2.910"]}, {"energy_over_it_eV": 0.47, "site": "Ga site, beside 5 O", "point_group": "m", "dopant's_move_ang": 0.04, "bonds_ang": ["O 2.056", "O 2.071", "O 2.071", "O 2.099", "O 2.102"]}], "notes": ["This cell's shape keeps only a mirror of the crystal's symmetry.", "Another site or form lies close, and the other methods might prefer it."]}, "lattice_strain": {"method": "r²SCAN in VASP 6.6.1 (our patched build): the doped cell's stress, less the undoped cell's and corrected for the plane waves' cutoff and the forces left on its atoms, over the host's stiffness. This is the strain that would free the cell, to first order, averaged over the dopant's orientations. It includes the free carriers' own effect. The bands below are at the undoped lattice, and the gap's further change is the undoped host's under this strain, in r²SCAN.", "known_error": "Against measured lattices, for 17 dopants in Si, Ge, diamond, GaAs, GaSb and two oxides, the median error in the strain over the dopants' density was 0.25 Å³, or 9%, with every sign right, which passed our check. In those oxides, Nb's in SrTiO₃ was 1% too large, and Sn's in In₂O₃ 37% too small. It has no layered host.", "mean_linear_strain_percent": 0.648, "by_axis_percent": {"across c": 0.907, "along c": 0.131}, "linear_strain_over_the_dopants'_density_ang3": 4.75, "gap's_further_change_eV": -0.062}, "bands": {"method": "Each method is a self-consistent run in VASP 6.6.1 (our patched build) on the structure above, with a Gaussian smearing of 0.08 eV and no spin–orbit coupling. Our own script unfolds its orbitals by projecting them on the host's Bloch states. A doped cell's band edge is where most of the weight of the host's edge state has gone, so the dopant's own states may lie in the gap beyond it. Where the dopant splits degenerate states, an edge or valley is the mean of those that fold onto one k-point of the cell. Changes are from the same cell with no dopant, and an edge's own shift is against the mean potential at the cores of the host's atoms beyond the dopant's neighbours. A share on an atom is that of the weight within all the atoms' spheres. Carriers count as free where over half of their orbital (or 35%, if that gives a whole number of them) lies on the host's few states nearest the edge, or nearly all on its nearest dozen, and the edge itself holds some. Two filled orbitals that share one such state evenly count as one. The plane waves reach 430 eV, with the PAW files Ga_d_GW, In_d_GW, O_GW, Te_GW and Zn_GW. Levels are from the doped cell's valence edge, and their ranges are over the k-points that were run. The dopant's own are the states with over a quarter of their weight on it, within the energies that were looked at. For these levels, an edge that isn't well defined is taken as the undoped cell's, aligned by the potential at the cores, or, in a cell with no free carriers or partly filled band, as its lowest empty level, if that is higher.", "known_error": "Which of a dopant's carriers are bound, and its own levels, weren't checked against measurements, and one dopant in a cell can't be a mixture of charge states. Mo on 6.25% of In₂O₃'s In sites has no free electrons here in HSE06, though measured Mo-doped films have 2 to 5×10²⁰ cm⁻³. In our tests on F in ZnO and Al in Si, a cutoff of 620 eV with finer grids moved the meta-GGAs' change of gap, Fermi level and mass by at most 1%. For Al in 54 atoms of Si, a finer k-mesh moved HSE06's by 3%, 1% and under 1%. The array's shape matters. For 147 dopants in two shapes of cell, scaled to one concentration, r²SCAN's change of gap differed by a median of 0.012 eV (28% of it), and for one in ten by over 0.04 eV, or more than its own size. ", "HSE06, a screened hybrid": {"k_mesh": "2×2×2, shifted off Γ", "spin": "It was started with a moment, and the array's moments are all parallel. An edge's level is the two spins' mean.", "outcome": "It gives no free carriers.", "moment_bohr_magnetons": {"cell": 1.0, "in_the_dopant's_sphere": 0.51, "in_its_neighbours'": 0.25}, "undoped_gap_eV": 2.995, "conduction_edge": {"note": "It isn't well defined, since the dopant spreads its weight over levels that lie well apart.", "split_in_the_minority_spin_between": [{"shift_eV": -2.283, "weight_percent": 25}, {"shift_eV": 0.449, "weight_percent": 71}]}, "valence_edge": {"shift_eV": 0.007, "weight_kept_percent": 90, "on_the_dopant_percent": 0.2, "minority_spin_over_majority_eV": 0.011}, "gap_between_the_cell's_filled_and_empty_bands_at_the_k_points_run_eV": 1.343, "conduction_band_at_the_level_that_one_electron_for_each_dopant_would_reach": {"slope_over_the_undoped_band's": 0.94, "with_only_the_seven_nearest_put_down_to_the_array": 0.91, "with_the_array's_own_slowing": 0.79, "weight_kept_percent": 77, "on_the_dopant_percent": 5.6, "mostly_in_its_shell": "p", "on_the_replaced_atom_when_undoped_percent": 1.8}, "impurity_bands_in_the_gap": [{"spin": "majority", "range_at_its_few_k_points_eV": [0.36, 0.68], "on_the_dopant_percent": 22, "on_its_neighbours_percent": 55, "can_hold_electrons": 1}, {"spin": "minority", "range_at_its_few_k_points_eV": [0.7, 1.04], "on_the_dopant_percent": 25, "on_its_neighbours_percent": 55, "can_hold_electrons": 1}, {"spin": "majority", "range_at_its_few_k_points_eV": [2.0, 2.08], "on_the_dopant_percent": 53, "on_its_neighbours_percent": 30, "can_hold_electrons": 1}], "dopant's_own_levels": [{"shell": "p", "spin": "majority", "range_at_its_few_k_points_eV": [2.03, 2.06], "on_the_dopant_percent": 53}, {"shell": "p", "spin": "minority", "range_at_its_few_k_points_eV": [3.73, 3.84], "on_the_dopant_percent": 50}, {"shell": "p", "spin": "majority", "range_at_its_few_k_points_eV": [5.69, 5.73], "on_the_dopant_percent": 40}], "energies_looked_at_eV": [-1.2, 6.9], "notes": ["Its k-mesh is too coarse to give a wide band's mean level or filling, and may part one such band into several entries."]}, "r²SCAN, a meta-GGA": {"k_mesh": "3×3×3, through Γ", "spin": "It was started with a moment, and the array's moments are all parallel. An edge's level is the two spins' mean.", "outcome": "It gives no free carriers.", "moment_bohr_magnetons": {"cell": 1.0, "in_the_dopant's_sphere": 0.49, "in_its_neighbours'": 0.26}, "undoped_gap_eV": 1.749, "conduction_edge": {"note": "It isn't well defined, since the dopant spreads its weight over levels that lie well apart.", "split_in_the_minority_spin_between": [{"shift_eV": -1.513, "weight_percent": 31}, {"shift_eV": 0.502, "weight_percent": 64}]}, "valence_edge": {"shift_eV": 0.006, "weight_kept_percent": 88, "on_the_dopant_percent": 0.6, "minority_spin_over_majority_eV": 0.011}, "gap_between_the_cell's_filled_and_empty_bands_at_the_k_points_run_eV": 0.594, "conduction_band_at_the_level_that_one_electron_for_each_dopant_would_reach": {"slope_over_the_undoped_band's": 0.94, "with_only_the_seven_nearest_put_down_to_the_array": 0.91, "with_the_array's_own_slowing": 0.79, "weight_kept_percent": 75, "on_the_dopant_percent": 5.7, "mostly_in_its_shell": "p", "on_the_replaced_atom_when_undoped_percent": 1.8}, "impurity_bands_in_the_gap": [{"spin": "majority", "mean_eV": 0.24, "range_eV": [0.01, 0.3], "filled_percent": 100, "on_the_dopant_percent": 19, "on_its_neighbours_percent": 50, "can_hold_electrons": 1}, {"spin": "minority", "mean_eV": 0.54, "range_eV": [0.23, 0.61], "filled_percent": 100, "on_the_dopant_percent": 23, "on_its_neighbours_percent": 54, "can_hold_electrons": 1}, {"spin": "majority", "mean_eV": 1.6, "range_eV": [1.54, 1.64], "filled_percent": 100, "on_the_dopant_percent": 50, "on_its_neighbours_percent": 31, "can_hold_electrons": 1}], "dopant's_own_levels": [{"shell": "p", "lies": "in the gap", "spin": "majority", "mean_eV": 1.6, "range_eV": [1.54, 1.63], "filled_percent": 100, "on_the_dopant_percent": 50}, {"shell": "p", "lies": "in the conduction band", "spin": "minority", "mean_eV": 2.66, "range_eV": [2.56, 2.71], "filled_percent": 0, "on_the_dopant_percent": 49}, {"shell": "p", "lies": "in the conduction band", "spin": "majority", "mean_eV": 4.49, "range_eV": [4.36, 4.72], "filled_percent": 0, "on_the_dopant_percent": 36}], "energies_looked_at_eV": [-1.2, 5.7]}, "TASK, a meta-GGA made for band gaps": {"k_mesh": "3×3×3, through Γ", "spin": "It was started with a moment, and the array's moments are all parallel. An edge's level is the two spins' mean.", "outcome": "It gives no free carriers.", "moment_bohr_magnetons": {"cell": 1.0, "in_the_dopant's_sphere": 0.53, "in_its_neighbours'": 0.25}, "undoped_gap_eV": 2.671, "conduction_edge": {"note": "It isn't well defined, since the dopant spreads its weight over levels that lie well apart.", "split_in_the_minority_spin_between": [{"shift_eV": -2.327, "weight_percent": 22}, {"shift_eV": 0.245, "weight_percent": 12}, {"shift_eV": 0.453, "weight_percent": 63}]}, "valence_edge": {"shift_eV": 0.01, "weight_kept_percent": 90, "on_the_dopant_percent": 0.5, "minority_spin_over_majority_eV": 0.012}, "gap_between_the_cell's_filled_and_empty_bands_at_the_k_points_run_eV": 1.147, "conduction_band_at_the_level_that_one_electron_for_each_dopant_would_reach": {"slope_over_the_undoped_band's": 0.95, "with_only_the_seven_nearest_put_down_to_the_array": 0.93, "with_the_array's_own_slowing": 0.81, "weight_kept_percent": 80, "on_the_dopant_percent": 3.9, "mostly_in_its_shell": "p", "on_the_replaced_atom_when_undoped_percent": 2.1}, "impurity_bands_in_the_gap": [{"spin": "majority", "mean_eV": 0.24, "range_eV": [0.04, 0.3], "filled_percent": 100, "on_the_dopant_percent": 20, "on_its_neighbours_percent": 53, "can_hold_electrons": 1}, {"spin": "minority", "mean_eV": 0.56, "range_eV": [0.33, 0.61], "filled_percent": 100, "on_the_dopant_percent": 24, "on_its_neighbours_percent": 55, "can_hold_electrons": 1}, {"spin": "majority", "mean_eV": 1.72, "range_eV": [1.67, 1.76], "filled_percent": 100, "on_the_dopant_percent": 51, "on_its_neighbours_percent": 32, "can_hold_electrons": 1}], "dopant's_own_levels": [{"shell": "p", "lies": "in the gap", "spin": "majority", "mean_eV": 1.72, "range_eV": [1.67, 1.75], "filled_percent": 100, "on_the_dopant_percent": 51}, {"shell": "p", "lies": "in the conduction band", "spin": "minority", "mean_eV": 2.96, "range_eV": [2.91, 2.99], "filled_percent": 0, "on_the_dopant_percent": 54}, {"shell": "p", "lies": "in the conduction band", "spin": "majority", "mean_eV": 5.06, "range_eV": [4.88, 5.36], "filled_percent": 0, "on_the_dopant_percent": 37}], "energies_looked_at_eV": [-1.2, 6.4]}, "LAK, a meta-GGA made for gaps and bonding": {"k_mesh": "3×3×3, through Γ", "spin": "It was started with a moment, and the array's moments are all parallel. An edge's level is the two spins' mean.", "outcome": "It gives no free carriers.", "moment_bohr_magnetons": {"cell": 1.0, "in_the_dopant's_sphere": 0.5, "in_its_neighbours'": 0.26}, "undoped_gap_eV": 1.981, "conduction_edge": {"note": "It isn't well defined, since the dopant spreads its weight over levels that lie well apart.", "split_in_the_minority_spin_between": [{"shift_eV": -1.642, "weight_percent": 29}, {"shift_eV": 0.481, "weight_percent": 66}]}, "valence_edge": {"shift_eV": 0.006, "weight_kept_percent": 90, "on_the_dopant_percent": 0.4, "minority_spin_over_majority_eV": 0.01}, "gap_between_the_cell's_filled_and_empty_bands_at_the_k_points_run_eV": 0.873, "conduction_band_at_the_level_that_one_electron_for_each_dopant_would_reach": {"slope_over_the_undoped_band's": 0.92, "with_only_the_seven_nearest_put_down_to_the_array": 0.89, "with_the_array's_own_slowing": 0.76, "weight_kept_percent": 72, "on_the_dopant_percent": 7.6, "mostly_in_its_shell": "p", "on_the_replaced_atom_when_undoped_percent": 1.9}, "impurity_bands_in_the_gap": [{"spin": "majority", "mean_eV": 0.26, "range_eV": [0.02, 0.31], "filled_percent": 100, "on_the_dopant_percent": 20, "on_its_neighbours_percent": 51, "can_hold_electrons": 1}, {"spin": "minority", "mean_eV": 0.62, "range_eV": [0.33, 0.68], "filled_percent": 100, "on_the_dopant_percent": 25, "on_its_neighbours_percent": 54, "can_hold_electrons": 1}, {"spin": "majority", "mean_eV": 1.54, "range_eV": [1.49, 1.58], "filled_percent": 100, "on_the_dopant_percent": 50, "on_its_neighbours_percent": 32, "can_hold_electrons": 1}], "dopant's_own_levels": [{"shell": "p", "lies": "in the gap", "spin": "majority", "mean_eV": 1.54, "range_eV": [1.49, 1.57], "filled_percent": 100, "on_the_dopant_percent": 50}, {"shell": "p", "lies": "in the conduction band", "spin": "minority", "mean_eV": 3.0, "range_eV": [2.84, 3.06], "filled_percent": 0, "on_the_dopant_percent": 45}, {"shell": "p", "lies": "in the conduction band", "spin": "majority", "mean_eV": 4.62, "range_eV": [4.38, 4.93], "filled_percent": 0, "on_the_dopant_percent": 36}], "energies_looked_at_eV": [-1.2, 6.0]}, "agreement": "The methods agree on the number of free carriers."}, "run_times": ["PBEsol relaxation of a doped cell in VASP, 12 runs (28 to 63 atoms): 119 to 1,089 s each on 8 vCPUs (AMD EPYC, Intel Xeon).", "r²SCAN relaxation of a doped cell in VASP, 6 runs (28 to 63 atoms): 1,868 to 7,646 s each on 32 vCPUs (AMD EPYC, Intel Xeon).", "r²SCAN relaxation of a doped cell in VASP, 4 runs (28 atoms): 747 to 1,599 s each on 16 vCPUs (AMD EPYC).", "r²SCAN bands of the doped cell in VASP (63 atoms): 1,404 s on 32 vCPUs (AMD EPYC).", "r²SCAN bands of the undoped cell in VASP (63 atoms): 956 s on 32 vCPUs (AMD EPYC).", "TASK bands of the doped cell in VASP (63 atoms): 1,840 s on 32 vCPUs (Intel Xeon).", "TASK bands of the undoped cell in VASP (63 atoms): 1,059 s on 32 vCPUs (AMD EPYC).", "LAK bands of the doped cell in VASP (63 atoms): 1,437 s on 32 vCPUs (AMD EPYC).", "LAK bands of the undoped cell in VASP (63 atoms): 660 s on 32 vCPUs (AMD EPYC).", "HSE06 bands of the doped cell in VASP (63 atoms): 13,193 s on 32 vCPUs (AMD EPYC).", "HSE06 bands of the undoped cell in VASP (63 atoms): 5,249 s on 32 vCPUs (AMD EPYC).", "r²SCAN stress of the doped cell in VASP (63 atoms): 2,075 s on 32 vCPUs (Intel Xeon).", "r²SCAN stress of the undoped cell in VASP (63 atoms): 613 s on 32 vCPUs (AMD EPYC)."]}